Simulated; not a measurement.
{"material": "amorphous Si₈₅O₉H₆ at 2.171 g/cm³", "nominal_atomic_percent": {"H": 6.0, "O": 9.0, "Si": 85.0}, "how_its_cells_were_made": "Learned potentials (NEPs) cooled 6 melts of about 102 atoms (starting temperature 2600 to 3100 K) at 6.2 to 25 K/ps, at the stated density. Of several coolings of each, the amorphous one of lowest energy was annealed by the learned potential PET-MAD. The amorphous ones were 4 from NEP89 and 2 from the NEP fitted to PBEsol. VASP, in r²SCAN+rVV10 without spin, then relaxed each glass's atoms at 0 K. Springs hindered gas molecules from forming while it was hot, and O from bonding to C or H. The density is an input. So fast a quench leaves far more dangling bonds than a real film has, and the composition may really crystallise or unmix.", "cell": "Number 6 of 6. One cell's values scatter about the glass's.", "atoms_in_the_cell": {"H": 6, "O": 10, "Si": 88}, "structure": {"method": "A learned potential's quench, last relaxed in r²SCAN+rVV10 by our DFT code.", "cubic_cell_side_angstrom": 12.636, "positions_angstrom": {"H": [[5.5, 4.12, 0.58], [1.29, 2.75, 11.52], [2.19, 5.01, 9.62], [0.48, 12.17, 6.15], [0.8, 6.04, 10.4], [1.41, 0.99, 0.19]], "O": [[3.06, 7.81, 10.08], [3.51, 8.94, 1.92], [4.16, 7.47, 12.46], [2.93, 9.74, 12.16], [7.71, 4.35, 11.98], [3.53, 0.83, 1.54], [12.31, 11.64, 9.76], [2.24, 11.26, 1.71], [6.16, 6.15, 2.27], [4.76, 11.11, 0.96]], "Si": [[8.41, 5.69, 11.29], [10.03, 1.71, 9.94], [10.05, 8.74, 0.96], [7.89, 0.69, 10.53], [5.89, 4.52, 8.1], [11.34, 3.72, 9.93], [10.12, 0.97, 7.72], [4.43, 2.93, 9.17], [0.95, 7.54, 7.45], [1.31, 9.07, 5.64], [3.36, 10.29, 1.01], [12.47, 6.95, 11.09], [5.17, 1.71, 7.3], [11.68, 1.68, 3.22], [5.5, 10.0, 10.51], [4.27, 1.46, 11.07], [12.28, 8.3, 4.13], [4.65, 6.08, 2.92], [7.65, 7.79, 7.89], [12.27, 5.93, 4.21], [10.51, 2.72, 4.9], [8.65, 1.67, 5.98], [6.23, 9.55, 8.3], [12.26, 8.8, 1.81], [11.94, 11.16, 1.35], [10.23, 8.66, 5.24], [11.83, 10.56, 8.57], [7.8, 12.22, 5.18], [8.17, 7.65, 0.02], [8.33, 7.92, 3.95], [2.67, 12.56, 2.68], [9.12, 0.79, 1.78], [12.52, 0.36, 0.06], [9.45, 5.44, 7.47], [6.28, 1.26, 12.19], [2.94, 11.47, 8.05], [8.96, 11.2, 10.54], [2.17, 3.47, 2.13], [0.45, 5.48, 6.43], [4.42, 12.05, 9.87], [3.42, 0.42, 6.39], [0.95, 7.16, 0.72], [8.11, 5.15, 5.59], [8.72, 9.81, 2.67], [4.08, 9.52, 7.45], [1.67, 2.03, 5.86], [3.97, 11.71, 4.48], [0.83, 10.97, 6.96], [5.95, 2.58, 3.9], [3.09, 7.6, 8.41], [10.01, 7.77, 7.5], [6.37, 0.28, 8.71], [10.09, 4.95, 4.33], [7.69, 5.74, 9.04], [2.28, 3.72, 8.85], [9.64, 11.33, 8.24], [7.45, 9.83, 11.79], [6.76, 3.13, 6.13], [0.4, 5.16, 1.99], [10.78, 12.23, 3.11], [7.44, 11.32, 7.36], [7.96, 11.28, 1.06], [9.2, 4.67, 2.24], [11.96, 2.13, 6.68], [12.07, 0.49, 10.41], [11.08, 4.3, 0.86], [4.7, 7.18, 5.06], [11.05, 1.95, 0.99], [6.78, 3.4, 0.33], [1.32, 1.73, 3.51], [7.74, 6.56, 2.09], [2.86, 1.89, 0.43], [5.89, 12.3, 1.32], [3.64, 9.34, 5.18], [10.08, 10.85, 12.55], [3.82, 8.59, 11.3], [10.76, 5.35, 11.44], [2.39, 4.2, 6.55], [11.9, 8.24, 8.99], [11.47, 4.23, 7.64], [0.7, 2.52, 10.13], [4.12, 5.84, 7.05], [5.94, 0.16, 3.71], [7.8, 2.78, 2.35], [6.97, 7.23, 5.67], [3.34, 7.41, 1.29], [9.64, 10.87, 4.54], [3.98, 3.93, 3.53]]}}, "density": {"method": "It's an input.", "g_per_cm3": 2.17}, "pressure": {"method": "The static pressure at that density, in r²SCAN+rVV10 by our DFT code.", "known_error": "It was within 1.5 GPa of VASP's in 19 films. It depends on the quench, and isn't a prediction of a deposited film's stress.", "gpa": -1.7}, "thermal_conductivity": {"method": "Calculated by the harmonic theory of Allen and Feldman, in r²SCAN+rVV10 without spin, by our plane-wave PAW DFT code. That relaxed the cell's atoms again at its volume, to 0.003 eV/Å, and found its force constants by perturbation theory, at 500 eV and the k-point (¼, ¼, ¼). They were interpolated to 4×4×4 wavevectors. The long-ranged forces of the Born charges are left out in this cell, where the filled and empty levels at that k-point, which may be a defect's, lie within 0.5 eV, and the levels there are smeared by 0.05 eV. A mode's diffusivity sums its couplings to the others by the heat flux, and we gave that sum's delta function a Gaussian's standard deviation of 1.1 meV, which is four spacings of the lower half of the modes. The modes have Bose–Einstein statistics, and the structure is frozen at every temperature. Anharmonicity, the long free paths of sound waves, any electrons' heat and a film's interfaces are left out.", "known_error": "It failed its check, and can read far too low. For 17 films of silicon nitride, silicon and carbon at room temperature, it gave a median 0.7 of the measured value, and 0.4 to 1.0 for eight in ten. It told them apart no better than one constant does. Hydrogenated silicon came out at a third of the measured value, and a bulk diamond-like carbon at under a tenth. Three carbon films read 0.8 to 1.5 at room temperature, and 0.4 to 0.9 at 100 K.", "cautions": ["Some of these results are doubtful; see the notes after them."], "at_300_k_w_per_m_k": 0.654, "along_x_y_and_z_at_300_k_w_per_m_k": [0.616, 0.691, 0.654], "by_temperature_w_per_m_k": {"100 K": 0.402, "150 K": 0.523, "200 K": 0.59, "250 K": 0.629, "300 K": 0.654, "400 K": 0.68, "500 K": 0.694, "600 K": 0.701}, "notes_on_the_results": {"cautions": ["In this cell, halving or doubling the Gaussian changes the value at 100 K by 14%."]}}, "run_times": ["r²SCAN+rVV10 relaxation, perturbation theory and Allen–Feldman sums in our DFT code (104 atoms): 1,476 s on 16 vCPUs (AMD EPYC)."]}